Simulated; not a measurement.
{"material": "amorphous Ta₃₈Ga₂₆Ti₂₂Si₁₄ oxide", "nominal_atomic_percent": {"Ga": 8.5, "O": 67.32, "Si": 4.58, "Ta": 12.42, "Ti": 7.19}, "how_its_cells_were_made": "The learned potential PET-MAD-S 1.6 cooled 6 melts of about 100 atoms (starting temperature 3800 to 4400 K) at 84 to 96 K/ps, with its pressure corrected to DFT's, to 45% of their starting temperature, and then to 300 K in a few ps. VASP, in r²SCAN+rVV10 without spin, then relaxed each glass's atoms and volume at 0 K. Springs kept the hot anions from pairing. So fast a quench leaves more disorder than a real glass has, and the composition may really crystallise or unmix.", "cell": "Number 6 of 6. One cell's values scatter about the glass's.", "atoms_in_the_cell": {"Ga": 9, "O": 68, "Si": 4, "Ta": 13, "Ti": 7}, "structure": {"method": "A learned potential's quench, last relaxed in r²SCAN+rVV10 by our DFT code.", "cubic_cell_side_angstrom": 11.093, "positions_angstrom": {"Ga": [[3.79, 10.12, 6.57], [7.45, 4.96, 0.29], [0.28, 3.08, 5.2], [7.34, 5.98, 7.55], [0.43, 8.59, 2.37], [4.36, 1.35, 8.82], [2.86, 1.83, 1.45], [7.26, 1.86, 10.12], [5.07, 3.53, 0.88]], "O": [[10.95, 6.79, 10.59], [9.55, 2.15, 2.17], [3.75, 9.8, 11.06], [0.25, 0.37, 9.93], [8.61, 7.28, 7.85], [6.0, 0.01, 5.11], [4.79, 4.09, 2.74], [4.54, 8.83, 5.47], [2.08, 3.43, 1.12], [3.05, 9.93, 3.25], [1.54, 8.95, 0.97], [8.56, 0.14, 4.12], [9.9, 7.95, 1.86], [2.37, 10.91, 5.72], [4.43, 7.76, 1.76], [2.19, 6.25, 1.22], [9.7, 5.8, 3.79], [1.17, 9.06, 9.56], [2.33, 7.31, 6.0], [4.78, 3.01, 8.24], [5.79, 5.5, 0.82], [2.49, 4.62, 8.11], [7.95, 9.34, 6.3], [6.23, 6.67, 6.2], [0.35, 3.77, 3.38], [1.67, 0.48, 1.15], [10.78, 3.18, 7.1], [4.21, 6.75, 7.87], [6.19, 5.35, 8.85], [0.33, 6.61, 7.93], [10.11, 9.35, 7.86], [4.73, 0.59, 7.12], [4.07, 4.31, 10.53], [6.02, 9.41, 3.24], [9.51, 9.09, 10.19], [2.9, 1.74, 3.35], [6.8, 3.17, 0.2], [8.85, 5.21, 10.33], [6.64, 6.39, 3.31], [4.95, 2.4, 5.11], [7.84, 7.29, 0.96], [8.33, 4.61, 6.86], [3.38, 7.28, 10.05], [9.52, 0.95, 7.63], [5.58, 8.66, 9.36], [6.9, 9.77, 0.53], [5.83, 0.64, 9.72], [8.5, 0.52, 10.21], [0.37, 10.21, 3.29], [4.5, 1.8, 0.79], [4.11, 4.91, 5.78], [3.41, 9.27, 8.1], [4.19, 6.88, 3.97], [10.7, 4.8, 1.22], [7.13, 1.92, 6.48], [2.11, 2.9, 5.55], [9.44, 10.46, 1.59], [2.53, 4.83, 3.56], [8.29, 8.38, 3.83], [9.35, 3.13, 4.8], [10.25, 7.96, 5.76], [2.85, 0.71, 9.54], [0.1, 4.41, 9.63], [8.08, 2.86, 8.83], [1.0, 7.32, 3.56], [8.2, 4.8, 2.05], [0.54, 5.08, 5.8], [0.24, 1.28, 4.28]], "Si": [[4.14, 8.06, 8.86], [9.17, 8.43, 6.89], [10.39, 5.26, 10.78], [5.73, 1.33, 5.98]], "Ta": [[4.41, 6.78, 5.89], [8.46, 6.82, 2.76], [8.7, 2.81, 7.12], [0.69, 4.74, 7.87], [1.93, 0.22, 4.0], [7.35, 9.86, 4.57], [0.69, 6.9, 5.33], [9.8, 10.96, 9.09], [9.96, 0.5, 2.95], [3.51, 3.55, 4.54], [4.39, 4.73, 8.82], [9.58, 3.92, 3.09], [1.91, 10.6, 10.63]], "Ti": [[2.94, 7.74, 0.66], [1.46, 4.75, 2.05], [10.93, 7.96, 9.24], [5.15, 5.94, 2.48], [5.53, 10.04, 10.56], [4.4, 8.73, 3.46], [8.62, 8.97, 0.66]]}}, "density": {"method": "The volume that VASP's r²SCAN+rVV10 gave after the learned potential's quench.", "known_error": "It was 4% from the measured density (root mean square) in 45 oxide glasses and dense films.", "g_per_cm3": 5.49}, "thermal_conductivity": {"method": "Calculated by the harmonic theory of Allen and Feldman, in r²SCAN+rVV10 without spin, by our plane-wave PAW DFT code. That relaxed the cell's atoms again at its volume, to 0.003 eV/Å, and found its force constants by perturbation theory, at 500 eV and Γ. They were interpolated to 4×4×4 wavevectors, with the long-ranged forces of the Born charges. A mode's diffusivity sums its couplings to the others by the heat flux, and we gave that sum's delta function a Gaussian's standard deviation of 1.1 meV, which is four spacings of the lower half of the modes. The modes have Bose–Einstein statistics, and the structure is frozen at every temperature. Anharmonicity, the long free paths of sound waves, any electrons' heat and a film's interfaces are left out.", "known_error": "It usually reads low, and it failed its check on films. For about 55 bulk oxide glasses at room temperature, it gave a median 0.8 of the measured value, and 0.65 to 1.1 for eight in ten. About a quarter of those were measured as diffusivities, which we multiplied by our own heat capacities. For 19 oxide and nitride films the median was 0.8 too, but that range was 0.5 to 1.6, and it predicted the changes between one laboratory's films no better than assuming none. In–Zn and In–Ga–Zn oxides read 0.45 to 0.75, and no oxide of Hf or Zr could be checked. Other temperatures are nearly unchecked, and the cold values can be much lower still, as Si₃N₄'s was at 100 K.", "cautions": ["Some of these results are doubtful; see the notes after them."], "at_300_k_w_per_m_k": 0.706, "along_x_y_and_z_at_300_k_w_per_m_k": [0.718, 0.765, 0.636], "by_temperature_w_per_m_k": {"100 K": 0.379, "150 K": 0.505, "200 K": 0.593, "250 K": 0.658, "300 K": 0.706, "400 K": 0.771, "500 K": 0.81, "600 K": 0.835}, "notes_on_the_results": {"cautions": ["In this cell, some interpolated modes away from Γ are imaginary, and are left out."]}}, "dielectric_response": {"method": "Perturbation theory in r²SCAN+rVV10 by our DFT code, on a shifted 2×2×2 mesh, with the ions' part from the harmonic modes at Γ. One soft mode can dominate that part in a cell.", "known_error": "These weren't themselves checked against measurements. In 356 oxide cells both constants were a median 2% above those of a method in VASP, whose static constant erred by about 25% against measured oxides. That one was 1.6 to 1.8 times too high for five of nine films with much La or Zr, and only 0.4 to 0.6 of the four highest measured constants, those of Nb₂O₅, SrTa₂O₆, LaLuO₃ and a bismuth borate.", "electronic_dielectric_constant": 3.79, "static_dielectric_constant": 13.0, "mean_born_charges_e": {"Ga": 3.25, "O": -2.23, "Si": 3.9, "Ta": 5.75, "Ti": 4.57}}, "run_times": ["r²SCAN+rVV10 relaxation, perturbation theory with a field and Allen–Feldman sums in our DFT code (101 atoms): 594 s on 16 vCPUs (AMD EPYC)."]}